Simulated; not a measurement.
{"formula": "CaPtTeO6", "space_group": "P312", "property": "band gap under pressure", "method": {"name": "r²SCAN, from cells of slightly less and more volume with the shape and atoms relaxed, at 0 K", "program": "dft", "known_error": "In our tests of r²SCAN on nine mostly stiff crystals without moments, the gap's dE/d ln V was on average 1.0 eV from the measured one and its dE/dP 7 meV per GPa, though a soft crystal's error per GPa can be many times that."}, "notes": ["The slopes leave out spin–orbit coupling, which can change them.", "The remaining notes are on the crystal's structure and ground state.", "In our tests on compounds of Rh, Ir, Pd, Pt or Au with oxygen or a halogen, the gap in r²SCAN was typically 30 to 50% narrower than HSE06's, which may itself be too wide."], "values": {"gap_slope_with_pressure_meV_per_GPa": 14.6, "gap_slope_with_log_volume_eV": -1.5, "least_direct_gap_slope_with_log_volume_eV": -1.59, "hydrostatic_bulk_modulus_GPa": 102}, "structure": {"cell": {"a": 5.204, "c": 5.017}, "sites": [["Ca", "1a", 0, 0, 0], ["Pt", "1d", "1/3", "2/3", 0.5], ["Te", "1f", "2/3", "1/3", 0.5], ["O", "6l", 0.3677, 0.0099, 0.7133]], "relaxed_in": "r²SCAN", "starting_structure": "a calculated one, made by putting other elements into a structure from the Materials Project or the Crystallography Open Database and relaxing it with the learned potential PET-OMat"}, "ground_state": {"method": "r²SCAN", "program": "dft", "energy_above_hull_meV_per_atom": 0, "band_gap_eV": 2.73, "band_gap_with_spin_orbit_eV": 2.67, "magnetic_order": "none"}, "notes_on_the_results": {"notes": ["With 2% less and more volume (steps of 0.02 in ln V), and the shape and atoms relaxed, the pressure changes by +2.14 and −1.96 GPa, which is a bulk modulus of 102 GPa. Each 1% of volume changes a by 0.14% and c by 0.72%.", "The r²SCAN gap changes by +30 meV when squeezed and by −30 meV when stretched, so dE/d ln V is −1.50 eV and dE/dP is 14.6 meV per GPa.", "The least direct gap changes by +32 meV when squeezed and by −32 meV when stretched, so its dE/d ln V is −1.59 eV and its dE/dP is 15.5 meV per GPa."]}, "run_times": {"this_property": ["r²SCAN relaxation in a fixed cell, 5 runs (9 atoms, 392 k-points): from 7 s (1 step) to 13 s (4 steps) on 16 vCPUs (AMD EPYC), summing to 48 s.", "r²SCAN single point with band energies, 3 runs (9 atoms, 96 k-points): from 11 s (bands at 38 k-points) to 12 s (bands at 42 k-points) on 4 vCPUs (AMD EPYC), summing to 35 s.", "Together these used 15 vCPU-minutes."]}}